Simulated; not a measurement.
{"formula": "Si", "space_group": "P222_1", "property": "spin–orbit splittings at the band edges", "method": {"name": "r²SCAN with spin–orbit coupling", "program": "dft", "known_error": "In our tests on 11 semiconductors with no atom heavier than tellurium, r²SCAN's split-off energies were typically 5% under the measured ones (in Carrier and Wei, arXiv:cond-mat/0403409), while its gaps are usually too narrow, and its spin splittings have had only one test against measurement (Sakano et al., arXiv:1205.3005)."}, "notes": ["The bands, and so the gap, were made self-consistent with spin–orbit coupling, with no atom moved.", "Coordinates of k are in the reciprocal axes of the conventional cell."], "structure": {"cell": {"a": 5.422, "b": 12.954, "c": 5.316}, "sites": [["Si", "2a", 0.2366, 0, 0], ["Si", "2c", 0, 0.312, 0.25], ["Si", "2c", 0, 0.8871, 0.25], ["Si", "2d", 0.5, 0.0986, 0.25], ["Si", "2d", 0.5, 0.6746, 0.25], ["Si", "4e", 0.1555, 0.4152, 0.9187], ["Si", "4e", 0.2687, 0.2118, 0.4929]], "relaxed_in": "r²SCAN", "starting_structure": "a calculated one from the Open Quantum Materials Database"}, "values": {"r²SCAN_gap_without_the_coupling_eV": 1.04, "r²SCAN_gap_with_the_coupling_eV": 1.04, "valence_top_at": "Γ", "conduction_bottom_at": "zone-boundary point k = (0.5, 0, 0)", "valence_spin_splitting_meV": 0, "valence_spin_splitting_coefficient_α_eV_Å": "under 0.05", "conduction_spin_splitting_meV": 0, "conduction_spin_splitting_coefficient_α_eV_Å": "under 0.05"}, "measured": ["Measured on Si (phase not stated): band gap 1.12 eV (indirect, intrinsic).", "Measured on Si (cubic, Fd-3m): band gap 1.12 eV (298 K).", "Measured on Si (Fd-3m): band gap 1.11 eV (300 K)."], "ground_state": {"method": "r²SCAN", "program": "dft", "energy_above_hull_meV_per_atom": 60, "magnetic_order": "none"}, "notes_on_the_results": {"notes": ["Without the coupling, neither edge is a threefold level that lies clear of the other bands, so no split-off energy is given.", "Spins at the valence edge: the band's two branches lie within 1 meV of each other. Near Γ they have no splitting that is linear in k, or one with a coefficient under 0.05 eV Å. The fit gives about 0.035, which is too small to be resolved here.", "Spins at the conduction edge: the band's two branches lie within 1 meV of each other. Near the zone-boundary point k = (0.5, 0, 0) they have no splitting that is linear in k, or one with a coefficient under 0.05 eV Å. The fit gives about 0.010, which is too small to be resolved here.", "The remaining notes are on the crystal's structure and ground state.", "The crystal lies 60 meV per atom above another structure of this formula, a measured one (COD 4104917) in space group Fd-3m.", "At its size, the gap in r²SCAN is typically 20 to 40% too narrow, by our tests, and can be under half the real one."]}, "run_times": {"this_property": ["r²SCAN+SOC single point with band energies (18 atoms, 36 k-points, with a search for the band edges over many further k-points): 40 s on 16 vCPUs (AMD EPYC)."]}}